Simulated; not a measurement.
{"series": "A free film of a compound in the phase polar orthorhombic (Pca2₁) with (111) faces, 5 layers of cations thick, at its crystal's own lattice, with 2 × (F⁻ added on the polarisation's positive face and O replaced by F on its negative one) in the cell", "what_changes": "the compound", "about": "These values are gathered from the members' own records, and the series may have further members that aren't given here. A pair of members is compared in the methods that have both. The methods disagree on it if two put it in opposite orders, each by more than any stated margin, and it's otherwise too close to tell if one is within that margin. Signs are counted likewise. A percentage is null where the mean size is within the margin. Agreement between methods doesn't show that they're right.", "quantities": [{"quantity": "the film's energy over the compound's usual crystal, against free HF and H2O at 0 K, in meV per cation", "methods_and_checks": ["Single points, in VASP unless another code is named, on r²SCAN+rVV10 structures that the learned potential PET-MAD searched, at 0 K with static nuclei. One-shot HSE06 is HSE06's energy and levels on r²SCAN+rVV10's orbitals, without self-consistency. It hasn't been checked against measurements. A search with twice the effort, from another seed, found a lower form, by over 0.02 J/m², in 3 of 34 films with an ending or moved ions that keep their phase. The largest gain was 0.09 J/m², or 8% of their mean surface energy. The records give the forms so found, but a film with no such start may have missed as much."], "members": [{"member": "HfO2", "note": "It has left its phase, as it was cut.", "r²SCAN+rVV10": 225.8, "r²SCAN": 189.1, "PBEsol": 184.5, "LDA": 199.6, "one-shot HSE06": 195.0}, {"member": "ZrO2", "note": "It has left its phase, as it was cut.", "r²SCAN+rVV10": 177.1, "r²SCAN": 142.3, "PBEsol": 150.2, "LDA": 165.7, "one-shot HSE06": 160.6}, {"member": "Hf0.5Zr0.5O2", "note": "It has left its phase, as it was cut.", "r²SCAN+rVV10": 201.6, "r²SCAN": 165.5, "PBEsol": 167.9, "LDA": 183.8, "one-shot HSE06": 178.7}], "agreement": {"margin": 3.0, "all methods": {"on_each_member's_sign": {"agree": 3, "disagree": 0}, "on_each_pair's_order": {"agree": 3, "disagree": 0}}, "r²SCAN against r²SCAN+rVV10": {"on_each_member's_sign": {"agree": 3, "disagree": 0}, "on_each_pair's_order": {"agree": 3, "disagree": 0}, "mean_difference": -35.9, "mean_absolute_difference_as_percent_of_the_mean_size": 17.8, "mean_absolute_difference_in_changes_between_members_as_percent_of_their_mean_size": 3.9}, "PBEsol against r²SCAN+rVV10": {"on_each_member's_sign": {"agree": 3, "disagree": 0}, "on_each_pair's_order": {"agree": 3, "disagree": 0}, "mean_difference": -34.0, "mean_absolute_difference_as_percent_of_the_mean_size": 16.9, "mean_absolute_difference_in_changes_between_members_as_percent_of_their_mean_size": 29.6}, "LDA against r²SCAN+rVV10": {"on_each_member's_sign": {"agree": 3, "disagree": 0}, "on_each_pair's_order": {"agree": 3, "disagree": 0}, "mean_difference": -18.5, "mean_absolute_difference_as_percent_of_the_mean_size": 9.2, "mean_absolute_difference_in_changes_between_members_as_percent_of_their_mean_size": 30.4}, "one-shot HSE06 against r²SCAN+rVV10": {"on_each_member's_sign": {"agree": 3, "disagree": 0}, "on_each_pair's_order": {"agree": 3, "disagree": 0}, "mean_difference": -23.4, "mean_absolute_difference_as_percent_of_the_mean_size": 11.6, "mean_absolute_difference_in_changes_between_members_as_percent_of_their_mean_size": 29.4}}}, {"quantity": "the film's gap, in eV", "methods_and_checks": ["Single points, in VASP unless another code is named, on r²SCAN+rVV10 structures that the learned potential PET-MAD searched, at 0 K with static nuclei. One-shot HSE06 is HSE06's energy and levels on r²SCAN+rVV10's orbitals, without self-consistency. The crystals' ionisation energies in HSE06, one-shot or self-consistent, against 9 from photoemission on oxides and GaN: 7% off on average (our mark is 10%), and 3 are too large in size; the changes between them are 71% off (mark 50%), and 24 of 27 go the right way. This missed our marks. A search with twice the effort, from another seed, found a lower form, by over 0.02 J/m², in 3 of 34 films with an ending or moved ions that keep their phase. The largest gain was 0.09 J/m², or 8% of their mean surface energy. The records give the forms so found, but a film with no such start may have missed as much. One-shot gaps are wider than self-consistent ones by 10% in TiO2, 32% in CeO2, and within 5% of them in our other compounds that had both."], "members": [{"member": "HfO2", "note": "It has left its phase, as it was cut.", "r²SCAN+rVV10": 4.64, "one-shot HSE06": 5.84}, {"member": "ZrO2", "note": "It has left its phase, as it was cut.", "r²SCAN+rVV10": 4.25, "one-shot HSE06": 5.42}, {"member": "Hf0.5Zr0.5O2", "note": "It has left its phase, as it was cut.", "r²SCAN+rVV10": 4.31, "one-shot HSE06": 5.5}], "agreement": {"margin": 0.05, "one-shot HSE06 against r²SCAN+rVV10": {"on_each_member's_sign": {"agree": 3, "disagree": 0}, "on_each_pair's_order": {"agree": 3, "disagree": 0}, "mean_difference": 1.19, "mean_absolute_difference_as_percent_of_the_mean_size": 27.0, "mean_absolute_difference_in_changes_between_members_as_percent_of_their_mean_size": 7.7}}}, {"quantity": "the energy of the change from the bare film, against free HF and H2O at 0 K, in eV for each pair of charges", "methods_and_checks": ["Single points, in VASP unless another code is named, on r²SCAN+rVV10 structures that the learned potential PET-MAD searched, at 0 K with static nuclei. One-shot HSE06 is HSE06's energy and levels on r²SCAN+rVV10's orbitals, without self-consistency. It hasn't been checked against measurements. A search with twice the effort, from another seed, found a lower form, by over 0.02 J/m², in 3 of 34 films with an ending or moved ions that keep their phase. The largest gain was 0.09 J/m², or 8% of their mean surface energy. The records give the forms so found, but a film with no such start may have missed as much."], "members": [{"member": "HfO2", "note": "It has left its phase, as it was cut.", "r²SCAN+rVV10": -3.132, "r²SCAN": -2.936, "PBEsol": -2.741, "LDA": -3.168, "one-shot HSE06": -2.572}, {"member": "ZrO2", "note": "It has left its phase, as it was cut.", "r²SCAN+rVV10": -3.115, "r²SCAN": -2.928, "PBEsol": -2.708, "LDA": -3.125, "one-shot HSE06": -2.574}, {"member": "Hf0.5Zr0.5O2", "note": "It has left its phase, as it was cut.", "r²SCAN+rVV10": -3.08, "r²SCAN": -2.896, "PBEsol": -2.699, "LDA": -3.1, "one-shot HSE06": -2.543}], "agreement": {"margin": 0.03, "all methods": {"on_each_member's_sign": {"agree": 3, "disagree": 0}, "on_each_pair's_order": {"agree": 0, "disagree": 0, "too_close_to_tell": 3}}, "r²SCAN against r²SCAN+rVV10": {"on_each_member's_sign": {"agree": 3, "disagree": 0}, "on_each_pair's_order": {"agree": 2, "disagree": 0, "too_close_to_tell": 1}, "mean_difference": 0.189, "mean_absolute_difference_as_percent_of_the_mean_size": 6.1, "mean_absolute_difference_in_changes_between_members_as_percent_of_their_mean_size": 23.1}, "PBEsol against r²SCAN+rVV10": {"on_each_member's_sign": {"agree": 3, "disagree": 0}, "on_each_pair's_order": {"agree": 1, "disagree": 0, "too_close_to_tell": 2}, "mean_difference": 0.393, "mean_absolute_difference_as_percent_of_the_mean_size": 12.6, "mean_absolute_difference_in_changes_between_members_as_percent_of_their_mean_size": 50.0}, "LDA against r²SCAN+rVV10": {"on_each_member's_sign": {"agree": 3, "disagree": 0}, "on_each_pair's_order": {"agree": 1, "disagree": 0, "too_close_to_tell": 2}, "mean_difference": -0.022, "mean_absolute_difference_as_percent_of_the_mean_size": 0.7, "mean_absolute_difference_in_changes_between_members_as_percent_of_their_mean_size": 50.0}, "one-shot HSE06 against r²SCAN+rVV10": {"on_each_member's_sign": {"agree": 3, "disagree": 0}, "on_each_pair's_order": {"agree": 1, "disagree": 0, "too_close_to_tell": 2}, "mean_difference": 0.546, "mean_absolute_difference_as_percent_of_the_mean_size": 17.6, "mean_absolute_difference_in_changes_between_members_as_percent_of_their_mean_size": 44.2}}}, {"quantity": "the vacuum's level beside the polarisation's negative face, over that beside its positive one, in eV", "methods_and_checks": ["Single points, in VASP unless another code is named, on r²SCAN+rVV10 structures that the learned potential PET-MAD searched, at 0 K with static nuclei. One-shot HSE06 is HSE06's energy and levels on r²SCAN+rVV10's orbitals, without self-consistency. It hasn't been checked against measurements. A search with twice the effort, from another seed, found a lower form, by over 0.02 J/m², in 3 of 34 films with an ending or moved ions that keep their phase. The largest gain was 0.09 J/m², or 8% of their mean surface energy. The records give the forms so found, but a film with no such start may have missed as much."], "members": [{"member": "HfO2", "note": "It has left its phase, as it was cut.", "r²SCAN+rVV10": -0.05, "r²SCAN": -0.05, "PBEsol": -0.05, "LDA": -0.04}, {"member": "ZrO2", "note": "It has left its phase, as it was cut.", "r²SCAN+rVV10": -0.01, "r²SCAN": -0.01, "PBEsol": -0.01, "LDA": -0.01}, {"member": "Hf0.5Zr0.5O2", "note": "It has left its phase, as it was cut.", "r²SCAN+rVV10": 0.02, "r²SCAN": 0.02, "PBEsol": 0.02, "LDA": 0.02}], "agreement": {"margin": 0.05, "all methods": {"on_each_member's_sign": {"agree": 0, "disagree": 0, "too_close_to_tell": 3}, "on_each_pair's_order": {"agree": 1, "disagree": 0, "too_close_to_tell": 2}}, "r²SCAN against r²SCAN+rVV10": {"on_each_member's_sign": {"agree": 0, "disagree": 0, "too_close_to_tell": 3}, "on_each_pair's_order": {"agree": 1, "disagree": 0, "too_close_to_tell": 2}, "mean_difference": 0.0, "mean_absolute_difference_as_percent_of_the_mean_size": null, "mean_absolute_difference_in_changes_between_members_as_percent_of_their_mean_size": null}, "PBEsol against r²SCAN+rVV10": {"on_each_member's_sign": {"agree": 0, "disagree": 0, "too_close_to_tell": 3}, "on_each_pair's_order": {"agree": 1, "disagree": 0, "too_close_to_tell": 2}, "mean_difference": 0.0, "mean_absolute_difference_as_percent_of_the_mean_size": null, "mean_absolute_difference_in_changes_between_members_as_percent_of_their_mean_size": null}, "LDA against r²SCAN+rVV10": {"on_each_member's_sign": {"agree": 0, "disagree": 0, "too_close_to_tell": 3}, "on_each_pair's_order": {"agree": 1, "disagree": 0, "too_close_to_tell": 2}, "mean_difference": 0.00333, "mean_absolute_difference_as_percent_of_the_mean_size": null, "mean_absolute_difference_in_changes_between_members_as_percent_of_their_mean_size": null}}}]}